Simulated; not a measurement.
{"formula": "Li7SbO6", "space_group": "R3", "property": "large polarons", "method": {"name": "r²SCAN, by Fröhlich's model and Feynman's solution of it, from the band masses, the Born charges and the vibrations at Γ", "program": "dft", "known_error": "In our tests on six simple semiconductors and halides, the electrons' coupling lay within 20% of the value that follows from measurements in five (listed by Devreese, arXiv:cond-mat/0004497) and was half of it in CuCl (whose measured phonon we took from memory), and holes, edges of d or f bands and compounds of Pb, Bi or Po weren't tested."}, "notes": ["Spin–orbit coupling is left out. Where an edge is made of the levels of Sb, other than s levels, it can change that carrier's mass severalfold, and the other values change with the mass.", "Masses are in electron masses, at the polar phonons' energy from each band edge, and α is the Fröhlich coupling. The model leaves out short-range forces, which can trap a carrier whatever its α.", "Here k is in the reciprocal vectors of the cell that is given.", "The remaining notes are on the crystal's structure and ground state.", "A real form can lie above another if it is made at high pressure or temperature. DFT can also misrank two forms, as r²SCAN puts rutile above anatase, and hcp Co above bcc.", "The gap in r²SCAN is typically 20 to 30% too narrow, by our tests."], "structure": {"cell": {"a": 5.535, "c": 14.513}, "sites": [["Li", "3a", 0, 0, 0], ["Li", "9b", 0.0058, 0.3906, 0.4609], ["Li", "9b", 0.0161, 0.7322, 0.565], ["Sb", "3a", 0, 0, 0.3475], ["O", "9b", 0.0484, 0.6738, 0.0962], ["O", "9b", 0.0573, 0.3538, 0.9325]], "relaxed_in": "r²SCAN", "starting_structure": "a calculated one from the Materials Project"}, "values": {"electron_frohlich_coupling": 2.44, "electron_polaron_binding_meV": 203, "electron_polaron_mass_m_e": 1.1, "hole_frohlich_coupling": null, "hole_polaron_binding_meV": null, "hole_polaron_mass_m_e": null, "mean_longitudinal_polar_phonon_meV": 80}, "ground_state": {"method": "r²SCAN", "program": "dft", "energy_above_hull_meV_per_atom": 23, "magnetic_order": "none"}, "notes_on_the_results": {"notes": ["ε∞ is 2.98 and ε₀ is 9.14, and 1/ε∞ − 1/ε₀, as a mean over directions, is 0.225. The longitudinal polar modes that screen most lie between 51 and 97 meV.", "Electrons, at Γ: the conductivity mass is 0.67, and α uses ⟨√m⟩² = 0.67. Summed over the polar modes, α is 2.44, and with a mean phonon of 80 meV the length √(ħ/2mω) is 8.4 Å. The polaron is bound by 203 meV, and its mass is 1.1.", "Holes, at a point near k = (0.28, −0.14, 0.67): the conductivity mass is 9.7, and α uses ⟨√m⟩² = 11. Summed over the polar modes, α is 9.76, and with a mean phonon of 80 meV the length √(ħ/2mω) is 2.1 Å. The polaron is bound by 1050 meV, and its mass is 1200. The polaron's binding and mass are unsure, since so strongly coupled a carrier may well trap itself and hop, which a large polaron's model doesn't describe. None of these numbers for the holes counts as a value, since in r²SCAN another valley at the zone-boundary point k = (0, 0.5, 1), or a flat stretch of the band, lies within 0.05 eV of their edge, and the model leaves that out.", "The remaining notes are on the crystal's structure and ground state.", "Another structure of this formula, one from the Materials Project in space group P1, lies 17 meV per atom below the crystal."]}, "run_times": {"this_property": ["r²SCAN DFPT Γ-point phonons, permittivity and Born charges with their ground state (14 atoms, 4×4×4 k-mesh, further k-points of its own for the field's response): 16 s on 16 vCPUs (AMD EPYC).", "r²SCAN single point with band energies, 5 runs (14 atoms, 4×4×4 k-mesh): from 7 s (bands at 1 k-point) to 18 s (bands at 77 k-points) on 4 vCPUs (AMD EPYC), summing to 50 s.", "r²SCAN single point with band energies (14 atoms, 4×4×4 k-mesh, bands at 393 k-points): 10 s on 16 vCPUs (AMD EPYC).", "Together these used 10 vCPU-minutes."]}}